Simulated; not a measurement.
{"formula": "K2SrNpS4", "space_group": "P2/m", "property": "magnetic ground state among collinear orders", "method": {"name": "r²SCAN+rVV10", "program": "dft", "known_error": "On compounds of Ce, Yb and the actinides in our tests, it told rightly whether a magnet has a net moment or is an antiferromagnet in 29 of 41, and gave moments to 30 of 43 that have no magnetic order."}, "notes": ["The moments are spins alone, and a site's is that within a sphere whose radius is about 0.4 of its atom's shortest bond.", "A label such as S1 counts that element's sites, in the structure's order.", "The values with spin–orbit coupling rest on a further run, with no atom moved and the spins started along c. All the others leave it out. A small change in an actinide's spin doesn't show that the coupling matters little.", "A partly filled 5f shell has several states in r²SCAN, and a calculation can end in one that is up to 0.1 eV per atom above the lowest, with another gap and another ranking of the magnetic orders.", "The moments on neptunium are the spins alone, without the orbital moment, which opposes the spin and is usually as large or larger. The real moments on neptunium, and their order, may be quite different, or they may vanish.", "r²SCAN puts the filled 5f levels of neptunium too high and the empty ones too low, so the real gap may be much wider than r²SCAN's."], "caution": "Some of these results are doubtful; see the notes after them.", "values": {"magnetic_order": "ferromagnetic", "kind_of_order_is_decided_in_this_method": false, "net_moment_μB_per_formula_unit": 3.0, "magnetisation_T": 0.16, "site_moments_μB": {"Np": 2.94, "S1": -0.05, "S2": -0.05}, "with_spin_orbit": {"sizes_of_spin_moments_μB": {"Np": 2.79}, "net_spin_moment_μB_per_formula_unit": 2.87}, "without_it_on_the_same_k_points": {"sizes_of_spin_moments_μB": {"Np": 2.94}, "net_spin_moment_μB_per_formula_unit": 3.0}, "list_of_orders": [{"order": "spins opposed in none of the Np–Np pairs at 4.16 Å, none at 7.31 Å and all at 7.59 Å", "energy_meV_per_magnetic_atom": -0.5}, {"order": "spins opposed in none of the Np–Np pairs at 4.16 Å, none at 7.31 Å and half at 7.59 Å", "energy_meV_per_magnetic_atom": -0.1}, {"order": "parallel spins", "energy_meV_per_magnetic_atom": 0}, {"order": "spins opposed in none of the Np–Np pairs at 4.16 Å, half at 7.31 Å and all at 7.59 Å", "energy_meV_per_magnetic_atom": 0.2}, {"order": "spins opposed in all of the Np–Np pairs at 4.16 Å, all at 7.31 Å and none at 7.59 Å", "energy_meV_per_magnetic_atom": 15.3}]}, "structure": {"cell": {"a": 7.315, "b": 4.164, "c": 7.588, "beta": 108.09}, "sites": [["K", "1a", 0, 0, 0], ["K", "1e", 0.5, 0.5, 0], ["Sr", "1f", 0, 0.5, 0.5], ["Np", "1g", 0.5, 0, 0.5], ["S", "2m", 0.2645, 0, 0.7083], ["S", "2n", 0.2837, 0.5, 0.2955]], "relaxed_in": "r²SCAN+rVV10", "starting_structure": "a calculated one from the Alexandria database"}, "ground_state": {"method": "r²SCAN+rVV10", "program": "dft", "energy_above_hull_meV_per_atom": 26}, "notes_on_the_results": {"notes": ["By their coarse meshes of k-points, the list's energies can be several meV off.", "The magnetic order is undecided, since the lowest states are too close to rank with confidence. One of them has opposed spins and no net moment, and the values are for another.", "No state is clearly lower than this one, of those found from 13 collinear starts. The list's distances and energies, per Np, are from rougher runs with fewer k-points, on the structure relaxed from parallel spins. With the full k-points, and relaxed only where that promised a gain, the best other state lies 0.1 meV per Np lower. That is so slight that parallel spins are shown by convention. In the rougher runs, an opposed order at +0.6 meV per Np has a gap in r²SCAN+rVV10 that is 0.14 eV wider than parallel spins'. The list leaves out further states, from +0.3 up."]}}